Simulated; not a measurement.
{"formula": "In6S7", "space_group": "P2_1/m", "property": "point defect", "of": {"defect": "F on S's site", "site": ["S", "2e", 0.8313, 0.25, 0.9675]}, "method": {"name": "DD-RSH-CAM supercell at one k-point, with the atoms held where r²SCAN left them after a search in PBEsol, and corrected for its size", "program": "VASP 6.6.1, with our DFT code for the band gap and the permittivities, and pydefect 0.10.1 for the correction", "known_error": "Seventeen donors' levels were 0.19 eV from measured ones on average, but the six deeper than 0.1 eV were 0.4 off and the worst 1.7."}, "notes": ["Those differ slightly, which adds to the error of any difference between the runs, and can by itself fail a check.", "Only the nearest neighbours are listed, so longer bonds may be left out."], "caution": "Some of these results are doubtful; see the notes after them.", "values": {"host_band_gap_eV": 0.93}, "structure": {"cell": {"a": 9.168, "b": 3.906, "c": 17.39, "beta": 101.98}, "sites": [["In", "2e", 0.0239, 0.25, 0.1035], ["In", "2e", 0.0711, 0.25, 0.6238], ["In", "2e", 0.327, 0.25, 0.9689], ["In", "2e", 0.4719, 0.25, 0.7768], ["In", "2e", 0.6442, 0.25, 0.4531], ["In", "2e", 0.8172, 0.25, 0.6875], ["S", "2e", 0.1163, 0.25, 0.8485], ["S", "2e", 0.1671, 0.25, 0.4971], ["S", "2e", 0.2381, 0.25, 0.2286], ["S", "2e", 0.537, 0.25, 0.0894], ["S", "2e", 0.5583, 0.25, 0.5898], ["S", "2e", 0.7511, 0.25, 0.324], ["S", "2e", 0.8313, 0.25, 0.9675]], "relaxed_in": "r²SCAN", "starting_structure": "a measured one from the Crystallography Open Database"}, "ground_state": {"method": "r²SCAN", "program": "our DFT code", "energy_above_hull_meV_per_atom": 23, "magnetic_order": "none"}, "notes_on_the_results": {"notes": ["Charges from +1 to −1 were calculated, in a supercell of 78 atoms whose images lie 10.0 Å apart. There, at one mean-value k-point, away from Γ, VASP relaxed eleven defect structures with PBEsol, and then, with r²SCAN, the best at each charge that the defect held. A relaxation stops, often at its first step in the second functional, once it is predicted to gain under 4 meV more in the first or 8 meV in the second, and that gain is counted. One that runs out of steps may have up to 50 meV left. The size correction (after Kumagai and Oba) uses a static permittivity of 20 to 69 by axis, from our DFT code's perturbation theory with r²SCAN. That functional gives this crystal a direct gap of only 0.46 eV, so the permittivity is a rough one, from a coarse k-mesh that avoids the points of high symmetry. Of three sites it is on the one that is lowest at a charge of +1, by 0.05 and 0.23 eV in PBEsol. Its other charges were started only there, and on another site its levels may differ. Of the seven sites that S has, only three were calculated.", "VASP then ran DD-RSH-CAM on three of the defect's structures and on the perfect cell, with the atoms held. Those are the states that were stable in r²SCAN or might become so, and the hybrid hasn't tested any other charge. The valence-band top is the perfect cell's highest level, moved by r²SCAN's step from its k-point to the true top, and the gap of 0.9 eV is DD-RSH-CAM's by our DFT code. DD-RSH-CAM's share of exact exchange falls from 100% at short range to 11% at long range, which is the inverse of the crystal's electronic permittivity, and is half way between at 0.4 Å.", "A carrier is widely spread in the hybrid. In so small a cell its exchange with itself and the size correction then make its level too deep, so that isn't settled.", "As the Fermi level rises through the gap, the defect's charge seems to go from +1 to −1. (+1/−1) isn't settled, and came out 0.89 eV above the valence-band top and 0.04 eV below the conduction-band bottom. It takes more than one electron at once, but there the charge 0 lies 0.02 eV higher, so near that a negative U isn't shown.", "Counting from the valence-band top, the study from r²SCAN's energies, in HSE06's gap of 0.8 eV, has (+1/0) shallow, under 0.01 eV from the conduction-band bottom by a hydrogen-like model.", "At a charge of +1, it has 3 In at 2.30 to 2.95 Å, where S had 5 In at 2.64 to 2.80 Å (of which 2 In are now 3.06 to 3.51 Å away), and lies 0.6 Å off the site. At a charge of −1, it has 3 In at 2.30 to 2.72 Å, where S had 5 In at 2.64 to 2.80 Å (of which 2 In are now 3.53 to 3.57 Å away), and lies 0.7 Å off the site.", "At a charge of −1 a carrier has a wide orbital, which in so small a cell gains up to 0.17 eV too much by exchange with itself, so it may be bound that much less.", "At a charge of −1 the extra electrons spread widely from each of the search's usual starting structures that settled in PBEsol, whose conduction band lies too low. So four distorted starting structures were relaxed again at a k-point where that band lies 0.42 eV higher. None gave a settled structure with those electrons localised in the gap. A DX centre isn't ruled out.", "The remaining notes are on the crystal's structure and ground state.", "In r²SCAN, a gap as narrow as this crystal's is often half the real one, or less."]}, "run_times": {"this_property": ["Our DFT code, r²SCAN DFPT permittivity and Born charges with their ground state (26 atoms, 72 k-points, further k-points of its own for the field's response): 3.6 min on 16 vCPUs (AMD EPYC).", "Our DFT code, RPA@r²SCAN dielectric matrix at one q-point with its ground state (26 atoms, 2 k-points, 2,541 empty bands, 100 eV screening cutoff): 2.3 min on 16 vCPUs (AMD EPYC).", "Our DFT code, DD-RSH-CAM single point (26 atoms, 30 k-points): 4.1 min on 32 vCPUs (AMD EPYC).", "Our DFT code, DD-RSH-CAM's screened stand-in single point with band energies (26 atoms, 30 k-points, bands at 2 k-points): 6.0 min on 32 vCPUs (AMD EPYC).", "Our DFT code, r²SCAN single point (26 atoms, 16 k-points): 12 s on 4 vCPUs (AMD EPYC).", "Our DFT code, r²SCAN single point (26 atoms, 72 k-points): 11 s on 16 vCPUs (AMD EPYC).", "Our DFT code, HSE06 single point with band energies (26 atoms, 30 k-points, bands at 2 k-points): 4.8 min on 32 vCPUs (AMD EPYC).", "Our DFT code, r²SCAN single point with band energies (26 atoms, 42 k-points, bands at 4 k-points): 11 s on 16 vCPUs (AMD EPYC).", "Our DFT code, r²SCAN DFPT permittivity and Born charges with their ground state (26 atoms, 18 k-points): 5.8 min on 16 vCPUs (AMD EPYC).", "Our DFT code, r²SCAN DFPT Γ-point phonons with their ground state (26 atoms, 18 k-points): 45 min on 16 vCPUs (AMD EPYC).", "pydefect, finite-size charge corrections, 15 runs: 2 to 3 s each on 4 vCPUs (AMD EPYC), summing to 43 s.", "Its runs, timed or not, include those on the perfect crystal, and the semilocal search for the defect's structures."]}}